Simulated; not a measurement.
{"film": "amorphous In–Ga–Zn oxide (In:Ga:Zn = 1:4:1)", "defect": "an oxygen vacancy", "method": "Plane-wave PAW DFT in VASP 6.6.1, with the potentials In_d, Ga_d_GW, Zn, O and H, at 450 eV, in a periodic amorphous cell of about 72 metal atoms, made self-consistent at the one k-point (¼, ¼, ¼). Each run begins with a rough one in PBEsol, which in a charged cell gives a BRMIX warning, as it starts from neutral atoms. Every run is a single point at a structure that r²SCAN relaxed in our DFT code, in a cell that a learned potential had quenched. A defect's structure is a minimum from a search about one site. It needn't be the lowest there, nor its charge the stable one. The cell has one defect for about 100 O, and a uniform background cancels any charge. Its O are matched to the perfect film's by the least movement, which also names any vacant site, and a distance from the defect is from the nearest of that site and its H. The O K edge is the absorption of X-rays by one O's 1s electron, in the dipole approximation, as the mean of three polarisations. The cell is made self-consistent, without spin, with a whole 1s electron or half of one taken from that O and from the cell, in the meta-GGA r²SCAN or LAK. With that density held, the empty levels are found at four special k-points. A line's energy is its level, plus the cost in total energy of the whole hole in the same functional, plus one constant for each method, which puts crystalline ZnO's highest peak at 537.6 eV, the median of seven published spectra, which span 1.1 eV. Lines are Gaussians, 1 eV wide at half height, and there are no vibrations or excitations of a second electron. Everything is for 528 to 548 eV. The edge is where the cross-section first reaches 0.25 Mb, the mean energy is weighted by it, and a peak is a maximum that stands out by 3% of the highest. An initial-state shift is the depth of r²SCAN's 1s level with no hole, less the mean in the perfect cell. For that, the levels of the half of the atoms that lie furthest from the defect are aligned with the perfect cell's. The O is the hydroxyl's, or at a vacancy the one within 4 Å whose level the vacancy changes most, up or down. It's compared with the O at the same site of the perfect film. A film's spectrum would be the mean over all its O. The initial-state shifts aren't corrected for the charged defect's periodic images or background. In, Ga and Zn count as bonded to O within 2.65, 2.35 and 2.5 Å, and to H within 2.45, 2.2 and 2.25, and H to O within 1.3.", "film's_making": "The film is modelled by 8 cubic, periodic and stoichiometric cells of 174 atoms, with no surface and no hydrogen of their own. A learned potential cooled each from a melt, at 10 K/ps from 1,900 to 700 K, at no pressure. r²SCAN relaxed the cells to zero pressure, though a cube keeps a shear stress of about 1 GPa, and aged them: it put a vacancy (neutral, and +2) or a proton at each O, or a hydride beside each metal atom, relaxed, undid that and relaxed again, and kept any form that was over 0.04 eV lower with no O–O or metal–metal bond. A wider search can still find lower ones. A sputtered or ALD film isn't made so, and its structure may differ.", "known_errors": "At three sites in r²SCAN with a whole hole, a 3×3×3 mesh in place of the four k-points changed the cross-section by 1% on average, and moved the edge and peaks by at most 0.1 eV, though a faint peak can come or go. No larger cell was tried, and no second code has repeated a spectrum.", "lab_check": "Six measured peaks of crystalline β-Ga₂O₃, In₂O₃ and Mg(OH)₂ were compared with our nearest ones. On the scale that we had fixed beforehand, from the highest peaks of ZnO and MgO, r²SCAN's with a whole hole were 1.0 eV off on average, or 30% of the peaks' spacing, which misses our bar of 15%. That matched different peaks of MgO, so after seeing the spectra we set the scale here on ZnO alone. On it the miss is 0.5 eV (15%) with a whole hole in either functional, which is no fresh test. Half a hole does as well on the oxides, but gives no separate first peak in the hydroxide. The heights weren't checked, and we found no measured spectrum of a film like these or of a defect.", "series": "O K edges: oxygen vacancies in amorphous In–Ga–Zn oxide (In:Ga:Zn = 1:4:1)", "cell": {"name": "cell 5, site 136", "atoms_with_no_defect": "In12 Ga48 Zn12 O102", "side_Å": 12.86, "film's_density_g/cm³": 5.53}, "charge": "+2", "metals_about_the_vacant_site_in_the_perfect_film": "In2Ga", "atoms_within_4_Å_of_the_defect_or_described_below,_by_their_numbers_in_this_cell,_xyz_in_Å": "the vacant site: 0.00 0.00 0.00; In 11: 1.87 -0.11 1.36; O 83: 0.18 0.66 2.24; O 135: 2.20 -0.95 -0.53; O 77: -1.10 2.18 -0.61; O 102: -1.30 -2.20 -0.60; Ga 28: -0.76 -1.43 -2.14; In 4: -1.28 1.93 1.56; O 104: 0.76 -0.55 -2.85; Ga 41: 2.30 0.20 -2.00; O 114: -1.97 -0.06 -2.46; O 168: -2.95 0.77 1.15; Ga 38: -1.49 1.74 -2.32; O 142: -1.67 -1.51 2.57; O 93: 2.62 1.93 1.19; Ga 56: -0.19 -0.88 3.46; O 122: 2.46 2.03 -1.64; Zn 69: -0.24 -3.66 -0.08; O 134: 1.53 -1.45 3.01; Ga 21: -3.25 -0.94 1.86", "O": "atom 102", "is": "the most changed O within 4 Å", "neighbours_(and_how_many_O_each_metal_has)": "Ga at 1.81 Å (4 O), Zn at 1.88 Å (4 O), Zn at 2.05 Å (4 O)", "from_the_defect_Å": 2.63, "in_the_perfect_film": "Ga at 1.84 Å (4 O), Zn at 1.92 Å (4 O), In at 2.26 Å (5 O)", "moved_from_there_Å": 1.03, "initial-state_shift_in_r²SCAN_eV": -0.43, "of_which_the_change_from_the_perfect_film_eV": -0.61, "absorption_in_the_perfect_film": {"cross-section_in_Mb_at_every_0.5_eV_from_528_eV": {"r²SCAN, whole hole": "0.00 0.00 0.00 0.00 0.00 0.00 0.01 0.05 0.24 0.69 0.99 1.00 1.01 0.95 0.96 0.94 0.77 0.71 0.77 0.71 0.63 0.52 0.41 0.38 0.43 0.42 0.40 0.42 0.44 0.42 0.43 0.46 0.45 0.40 0.38 0.38 0.37 0.34 0.36 0.37 0.35", "r²SCAN, half a hole": "0.00 0.00 0.00 0.00 0.00 0.01 0.03 0.11 0.30 0.56 0.76 0.91 0.93 1.01 1.15 1.10 0.95 0.93 0.94 0.94 0.88 0.68 0.55 0.56 0.55 0.50 0.50 0.53 0.53 0.53 0.55 0.53 0.48 0.45 0.46 0.44 0.40 0.39 0.41 0.42 0.40", "LAK, whole hole": "0.00 0.00 0.00 0.00 0.00 0.00 0.02 0.07 0.31 0.78 0.97 0.96 0.98 0.93 0.96 0.92 0.74 0.67 0.71 0.67 0.57 0.47 0.38 0.37 0.41 0.42 0.41 0.42 0.42 0.40 0.41 0.45 0.45 0.40 0.38 0.38 0.37 0.35 0.37 0.37 0.34"}, "peaks_in_eV_(and_Mb)": {"r²SCAN, whole hole": "533.8 (1.02), 537.0 (0.77), 540.2 (0.44), 543.6 (0.47)", "r²SCAN, half a hole": "535.1 (1.16), 543.0 (0.55)", "LAK, whole hole": "533.8 (0.98), 535.1 (0.97), 537.0 (0.71), 543.7 (0.46)"}, "edge_eV": {"r²SCAN, whole hole": 532.02, "r²SCAN, half a hole": 531.9, "LAK, whole hole": 531.91}, "mean_energy_eV": {"r²SCAN, whole hole": 538.44, "r²SCAN, half a hole": 538.68, "LAK, whole hole": 538.4}}, "absorption_with_the_defect": {"cross-section_in_Mb_at_every_0.5_eV_from_528_eV": {"r²SCAN, whole hole": "0.00 0.00 0.00 0.00 0.01 0.05 0.13 0.23 0.37 0.50 0.69 0.92 1.02 1.04 0.92 0.71 0.60 0.63 0.75 0.84 0.80 0.67 0.57 0.51 0.45 0.41 0.38 0.34 0.32 0.33 0.37 0.41 0.44 0.43 0.41 0.43 0.48 0.47 0.42 0.38 0.37", "r²SCAN, half a hole": "0.00 0.00 0.00 0.00 0.02 0.07 0.14 0.22 0.29 0.37 0.52 0.71 0.99 1.24 1.15 0.86 0.73 0.80 0.93 1.01 0.94 0.80 0.74 0.68 0.61 0.56 0.51 0.44 0.39 0.40 0.45 0.49 0.50 0.47 0.49 0.53 0.54 0.50 0.45 0.43 0.44", "LAK, whole hole": "0.00 0.00 0.00 0.00 0.01 0.06 0.15 0.26 0.39 0.50 0.70 0.92 1.00 1.02 0.89 0.70 0.61 0.63 0.75 0.80 0.73 0.63 0.54 0.48 0.42 0.38 0.36 0.34 0.33 0.33 0.35 0.39 0.42 0.41 0.39 0.42 0.47 0.46 0.40 0.36 0.36"}, "peaks_in_eV_(and_Mb)": {"r²SCAN, whole hole": "534.4 (1.04), 537.6 (0.84), 544.1 (0.44), 546.2 (0.48)", "r²SCAN, half a hole": "534.6 (1.25), 537.5 (1.02), 545.8 (0.54)", "LAK, whole hole": "534.4 (1.03), 537.4 (0.80), 544.1 (0.42), 546.2 (0.47)"}, "edge_eV": {"r²SCAN, whole hole": 531.57, "r²SCAN, half a hole": 531.7, "LAK, whole hole": 531.47}, "mean_energy_eV": {"r²SCAN, whole hole": 538.57, "r²SCAN, half a hole": 538.84, "LAK, whole hole": 538.48}}, "change_from_the_perfect_film_eV": {"edge": {"r²SCAN, whole hole": -0.45, "r²SCAN, half a hole": -0.2, "LAK, whole hole": -0.45}, "mean energy": {"r²SCAN, whole hole": 0.13, "r²SCAN, half a hole": 0.16, "LAK, whole hole": 0.08}}, "run_times": ["r²SCAN ground state, with core levels and field gradients, in VASP, 2 runs (173 to 174 atoms): 490 to 1,058 s each on 16 vCPUs (Intel Xeon).", "r²SCAN single point with a core hole, and its absorption at that density, in VASP, 2 runs (173 to 174 atoms): 2,197 to 2,366 s each on 16 vCPUs (Intel Xeon).", "r²SCAN single point with half a core hole, and its absorption at that density, in VASP, 2 runs (173 to 174 atoms): 1,797 to 1,818 s each on 16 vCPUs (AMD EPYC, Intel Xeon).", "LAK single point with a core hole, and its absorption at that density, in VASP, 2 runs (173 to 174 atoms): 2,576 to 2,959 s each on 16 vCPUs (AMD EPYC).", "LAK ground state, with core levels and field gradients, in VASP, 2 runs (173 to 174 atoms): 801 to 1,410 s each on 16 vCPUs (AMD EPYC, Intel Xeon)."]}